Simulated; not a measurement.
{"formula": "AgFe(SeO3)2", "space_group": "Pna2_1", "property": "band gap and magnetic moments under pressure", "method": {"name": "r²SCAN+U (U = 2.5 eV on Fe), from cells of slightly less and more volume with the shape and atoms relaxed, at 0 K", "program": "dft", "known_error": "In our tests of r²SCAN on nine mostly stiff crystals without moments, the gap's dE/d ln V was on average 1.0 eV from the measured one and its dE/dP 7 meV per GPa, though a soft crystal's error per GPa can be many times that, and those tests say nothing of a magnet's slopes."}, "notes": ["The remaining notes are on the crystal's structure and ground state.", "In our tests on oxides, the gap in r²SCAN with a U missed measured ones by 0.5 eV on average, and was about as often too wide as too narrow.", "r²SCAN+U can choose the wrong magnetic order, or give one to a crystal that really has none."], "caution": "Some of these results are doubtful; see the notes after them.", "values": {"gap_slope_with_pressure_meV_per_GPa": null, "gap_slope_with_log_volume_eV": null, "least_direct_gap_slope_with_log_volume_eV": 1.73, "log_moment_slope_with_log_volume": -0.01, "hydrostatic_bulk_modulus_GPa": 52.8}, "structure": {"cell": {"a": 13.939, "b": 5.279, "c": 7.684}, "sites": [["Ag", "4a", 0.1202, 0.1247, 0], ["Fe", "4a", 0.1263, 0.7949, 0.4857], ["Se", "4a", 0.0276, 0.3071, 0.6689], ["Se", "4a", 0.2218, 0.2763, 0.3058], ["O", "4a", 0.0109, 0.5821, 0.5554], ["O", "4a", 0.037, 0.0953, 0.5004], ["O", "4a", 0.0869, 0.7585, 0.2314], ["O", "4a", 0.164, 0.8396, 0.7403], ["O", "4a", 0.2145, 0.4895, 0.4752], ["O", "4a", 0.2396, 1.0012, 0.4145]], "relaxed_in": "r²SCAN+U (U = 2.5 eV on Fe)", "starting_structure": "a measured one from the Crystallography Open Database"}, "ground_state": {"method": "r²SCAN+U", "program": "dft", "energy_above_hull_meV_per_atom": 0, "band_gap_eV": 2.07, "magnetic_order": "antiferromagnetic"}, "notes_on_the_results": {"notes": ["With 2% less and more volume (steps of 0.02 in ln V), and the shape and atoms relaxed, in the same magnetic order, the pressure changes by +1.12 and −0.99 GPa, which is a bulk modulus of 52.8 GPa. Each 1% of volume changes a by 0.22%, b by 0.20% and c by 0.58%.", "The r²SCAN+U gap changes by −26 meV when squeezed and by +35 meV when stretched. Those make no single slope. The squeezed side alone gives a dE/d ln V of 1.31 eV and the stretched side 1.74, and neither counts as a result.", "The least direct gap changes by −33 meV when squeezed and by +37 meV when stretched, so its dE/d ln V is 1.73 eV and its dE/dP is −32.9 meV per GPa.", "The integral of the spin density's size, which is 0.49 μB per atom, changes by +0.02% when squeezed and by −0.03% when stretched, so d ln m/d ln V is −0.01."]}, "run_times": {"this_property": ["r²SCAN+U relaxation in a fixed cell, 8 runs (40 atoms, 72 k-points, spin-polarised): from 2.3 min (3 steps) to 5.8 min (7 steps) on 16 vCPUs (AMD EPYC), summing to 30 min.", "r²SCAN+U single point with band energies, 3 runs (40 atoms, 72 k-points, spin-polarised): from 89 s (bands at 29 k-points) to 2.1 min (bands at 34 k-points) on 16 vCPUs (AMD EPYC), summing to 5.0 min.", "Together these used 9.5 vCPU-hours."]}}